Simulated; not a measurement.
{"formula": "LiIn", "space_group": "Fd-3m", "property": "relaxed structure and ground state", "method": {"name": "LDA", "program": "dft", "in_general": "The crystal is relaxed with density functional theory in a plane-wave PAW code, using LDA, the local density approximation, with spin. DFT starts from a learned potential's guess (PET-MAD or PET-OMat) where that lies near the starting structure, and from the starting structure too where the guess goes far. A few collinear magnetic orders are tried wherever a moment survives, and the relaxation keeps the starting symmetry unless such an order lowers it. All this is at 0 K, for perfectly ordered crystals, without zero-point energy, spin–orbit coupling, a Hubbard U or long-range dispersion forces.", "caveats": ["Its PAW files were made for PBE, and in tests two programs' LDA formation energies typically differed by 0.01 eV per atom, and by 0.02 in oxides."]}, "structure": {"origin_choice": 2, "cell": {"a": 6.669}, "sites": [["Li", "8a", 0.125, 0.125, 0.125], ["In", "8b", 0.375, 0.375, 0.375]], "relaxed_in": "LDA", "starting_structure": "a measured one from the Crystallography Open Database", "before_relaxation": {"space_group": "Fd-3m", "origin_choice": 2, "cell": {"a": 6.786}, "sites": [["Li", "8a", 0.125, 0.125, 0.125], ["In", "8b", 0.375, 0.375, 0.375]]}}, "values": {"volume_Å3_per_atom": 18.54, "density_g_per_cm3": 5.45, "formation_energy_eV_per_atom": -0.344, "band_gap_eV": 0.0, "magnetic_order": "none"}, "measured": ["Measured at an unlisted temperature: a = 6.786 Å (Zeitschrift für Physikalische Chemie, Abteilung B: Chemie der Elementarprozesse, Aufbau der Materie 20, 245, 1933; COD 1539527). Cells that old were often given in kX units, and so may be 0.2% too short. The relaxed volume is 5.1% smaller."], "notes_on_the_results": {"notes": ["Relaxed LiIn: space group Fd-3m, 4 atoms in the primitive cell, 18.54 Å³ per atom, 5.45 g/cm³", "Neighbours: Li has 4 Li at 2.89 Å and 10 In (4 at 2.89 and 6 at 3.33 Å). In has 4 In at 2.89 Å and 10 Li (4 at 2.89 and 6 at 3.33 Å).", "Formation energy: −0.344 eV per atom, from bcc Li (space group Im-3m) and tetragonal In (space group I4/mmm).", "Magnetism: no moments survive from a start with parallel spins.", "Band gap (LDA): none, as the valence and conduction bands overlap, by at least 0.68 eV. The density of states at the Fermi level, averaged over about 0.1 eV, is 0.19 per eV per atom."]}, "run_times": {"this_calculation": ["LDA single point, 3 runs (4 atoms): from 1 s (432 k-points, light settings) to 2 s (432 k-points, spin-polarised, light settings) on 4 vCPUs (Intel Xeon), summing to 5 s.", "LDA relaxation, 2 runs (4 atoms): 6 s (8×8×8 k-mesh, 5 steps) and 12 s (14×14×14 k-mesh, 4 steps) on 4 vCPUs (Intel Xeon).", "LDA single point with band energies, 3 runs (4 atoms, 9×9×9 k-mesh): from 2 s (bands at 15 k-points) to 8 s (bands at 333 k-points) on 4 vCPUs (Intel Xeon), summing to 14 s.", "Together these used 2.5 vCPU-minutes."]}}